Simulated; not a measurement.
{"formula": "TlSc3(BO3)4", "space_group": "R32", "property": "orbital make-up of the electronic states", "method": {"name": "r²SCAN, with Löwdin's projections of the states", "program": "our DFT code", "known_error": "In our tests on 61 crystals, our DFT code and VASP agreed within 0.05 eV on a centre and 1 point on a share nine times in ten, but another choice of orbitals often changes a share by 10 to 60% of itself, and typically moves a centre by 0.1 eV, or by 0.3 for an early metal's d and 0.7 for a metal's p."}, "notes": ["Our DFT code projects the states on free atoms' orbitals, made orthogonal by Löwdin's method, and our own script averages over energy, so counts and shares are approximate.", "A shell's centre is the mean energy of the middle 80% of its filled states, over all its element's atoms, and its marks are the means around their 10% and 90% points. Its count includes its share of the bonds, so a formally empty shell has one too.", "What a shell has below the lowest energy that is counted, as in the 2s bands of N, O and F, is left out, so its count can be short.", "Energies are from the valence-band top, and states are counted down to −12 eV, or −17 for Tl 6s. A shell may have gaps between its marks, so its centre is a mean and needn't be a level. Weight in a distant band can pull a mark far out, and the centre too.", "The shares of the highest filled and the lowest empty state are means over any states that are degenerate with them. Those within 0.3 eV can differ, since a flatter band nearby can outweigh that state.", "The rest of the states lies in shells that aren't named, such as most elements' outer s, or in no orbital, as between the atoms. Most metals' empty p shells aren't projected on, so their neighbours' counts and shares take in part of that weight.", "The d shell of Sc is wide enough to take in part of the neighbours' states, so its weight in the filled states can be too high.", "These states are calculated without spin–orbit coupling, which would split Tl 6p.", "The remaining notes are on the crystal's structure and ground state.", "The gap in r²SCAN is typically 20 to 30% too narrow, by our tests."], "structure": {"cell": {"a": 9.768, "c": 7.836}, "sites": [["Tl", "3a", 0, 0, 0], ["Sc", "9d", 0.546, 0, 0], ["B", "3b", 0, 0, 0.5], ["B", "9e", 0.4571, 0, 0.5], ["O", "9e", 0.5962, 0, 0.5], ["O", "9e", 0.8597, 0, 0.5], ["O", "18f", 0.0162, 0.2069, 0.1745]], "relaxed_in": "r²SCAN", "starting_structure": "a calculated one from the Alexandria database"}, "values": {"filled_shells": {"Tl 6s": {"electrons_per_atom": 0.9, "centre_eV": -5.29, "lower_mark_eV": -6.5, "upper_mark_eV": -2.4}, "Tl 6p": {"electrons_per_atom": 0.7, "centre_eV": -3.38, "lower_mark_eV": -5.4, "upper_mark_eV": -1.4}, "Sc 3d": {"electrons_per_atom": 1.1, "centre_eV": -3.09, "lower_mark_eV": -5.7, "upper_mark_eV": -0.9}, "B 2p": {"electrons_per_atom": 1.0, "centre_eV": -4.31, "lower_mark_eV": -5.4, "upper_mark_eV": -2.7}, "O 2p": {"electrons_per_atom": 4.9, "centre_eV": -2.65, "lower_mark_eV": -5.6, "upper_mark_eV": -0.6}}, "shares_within_0.3_eV_of_the_valence_band_top_percent": {"O 2p": 95, "Sc 3d": 2, "B 2p": 1, "the rest": 1}, "shares_within_0.3_eV_of_the_conduction_band_bottom_percent": {"Tl 6s": 48, "O 2p": 33, "Sc 3d": 4, "B 2p": 2, "the rest": 14}, "shares_of_the_highest_filled_state_percent": {"O 2p": 96, "Sc 3d": 2, "Tl 6p": 1, "the rest": 1}, "shares_of_the_lowest_empty_state_percent": {"Tl 6s": 48, "O 2p": 29, "Sc 3d": 4, "B 2p": 1, "the rest": 18}}, "ground_state": {"method": "r²SCAN", "program": "our DFT code", "energy_above_hull_meV_per_atom": 21, "magnetic_order": "none"}, "run_times": {"this_property": ["Our DFT code, r²SCAN single point with density of states (20 atoms, 5×5×5 k-mesh, 10×10×10 k-mesh for the density of states): 51 s on 16 vCPUs (Intel Xeon)."]}}